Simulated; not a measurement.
{"formula": "RaCeBr4", "space_group": "C2/c", "property": "electric field gradients and quadrupole couplings", "method": {"name": "r²SCAN+U (U = 1 eV on Ce)", "program": "dft", "known_error": "In our tests on 74 crystals, none a known magnet or with a U, 83 quadrupole couplings lay typically 10% from the measured ones, but small ones can be far off, and in four salts with nearly degenerate d orbitals Fe's Mössbauer splittings were mostly 1.6 to 3 times too large."}, "notes": ["The gradients are for atoms at rest. Vzz is the tensor's principal value of largest size. A coupling is the size of eQVzz/h, for the isotope's tabulated quadrupole moment Q (Stone, IAEA, INDC(NDS)-0833, 2021). A site's number counts its element's sites in the structure's order.", "Spin–orbit coupling is left out, which can move the gradients at and beside Ce. In our tests it moved some heavy elements' by next to nothing, and Bi's in Bi₂Se₃ by over half.", "We haven't compared a gradient at Ra with measurement, so the known error doesn't cover it.", "The gradients are those of the magnetic state, whose order, uneven filling of the orbitals or slight distortion can give a site a gradient or an asymmetry that the structure's symmetry forbids. Where it makes a site's atoms differ, the largest is given. An NQR line leaves out the hyperfine field of that order, which would split it.", "The remaining notes are on the crystal's structure and ground state.", "Nearly all the compounds of Ra from which the hull is built are copies of like elements' compounds, so a missing competing phase is likelier than usual.", "In our tests on UO₂, CeO₂ and CeF₃, the gap in r²SCAN+U was about 1 to 3 eV too narrow (against the measured gaps in Chen and Kaltsoyannis, J. Phys. Chem. C 126, 11426, 2022; Lukens et al., Chemical Science, 2023; and Itoh et al., Journal of Luminescence, 2009).", "r²SCAN+U can choose the wrong magnetic order, or give one to a crystal that really has none."], "caution": "The crystal's structure or ground state is in some doubt; see the notes after the results.", "values": {"sites": {"Ra": {"Vzz_1e21_V_per_m2": 13.3, "asymmetry": 0.44}, "Ce": {"Vzz_1e21_V_per_m2": null}, "Br1": {"Vzz_1e21_V_per_m2": 5.48, "asymmetry": 0.35, "Vzz_axis": "at 16° to its shortest bond (to Ce)", "isotope": "79Br", "quadrupole_coupling_size_MHz": 40.9, "highest_NQR_line_MHz": 20.9}, "Br2": {"Vzz_1e21_V_per_m2": -6.91, "asymmetry": 0.69, "Vzz_axis": "at 73° to its shortest bond (to Ce)", "isotope": "79Br", "quadrupole_coupling_size_MHz": 51.5, "highest_NQR_line_MHz": 27.7}}}, "structure": {"cell": {"a": 9.896, "b": 14.387, "c": 7.1, "beta": 121.65}, "sites": [["Ra", "4e", 0, 0.1371, 0.25], ["Ce", "4e", 0, 0.5017, 0.25], ["Br", "8f", 0.1117, 0.3295, 0.5777], ["Br", "8f", 0.2077, 0.0615, 0.7826]], "relaxed_in": "r²SCAN+U (U = 1 eV on Ce)", "starting_structure": "a guess, made by putting other elements into another crystal's structure, with its cell estimated from like compounds, by learned potentials and a fit to DFT's volumes"}, "ground_state": {"method": "r²SCAN+U", "program": "dft", "energy_above_hull_meV_per_atom": 0, "magnetic_order": "antiferromagnetic"}, "notes_on_the_results": {"notes": ["In 10²¹ V/m², Vzz comes out as +4.87 (asymmetry 0.14) at Ce. That isn't given as a value, since the f shell may be partly filled, and this calculation can't be relied on for which of its orbitals are filled.", "By Löwdin's projections, Br1's p orbital along the axis of Vzz holds 1.76 electrons, and the two across it 1.83 each on average; Br2's p orbital along the axis of Vzz holds 1.86 electrons, and the two across it 1.78 each on average. These counts move charge from anions to cations, so they compare only between sites with like neighbours, and to about 0.03 electron. In our tests an imbalance of under 0.2 electron followed the gradient poorly.", "The remaining notes are on the crystal's structure and ground state.", "The electrons with a U may settle in several states, and this is the lowest that a search found in this cell."]}, "run_times": {"this_property": ["r²SCAN+U single point with electric field gradients (24 atoms, 252 k-points, spin-polarised): 4.4 min on 32 vCPUs (Intel Xeon).", "r²SCAN+U single point with electric field gradients (24 atoms, 120 k-points, spin-polarised): 4.9 min on 16 vCPUs (Intel Xeon).", "r²SCAN+U single point (24 atoms, 128 k-points, spin-polarised): 11 min on 16 vCPUs (Intel Xeon).", "Together these used 6.5 vCPU-hours."]}}